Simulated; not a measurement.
{"subject": "Diffusion of one Sb adatom on monolayer MoSe₂", "series": ["Adatoms on monolayer MoSe₂, in which the adatom changes", "Sb adatoms on free-standing monolayers, in which the monolayer changes"], "substrate": "The cell has Mo₁₆Se₃₂ and one adatom, in 13.22 × 13.22 Å at 60°, and is 18.8 Å high. The sheet is free-standing, with no atom held, and its unstrained r²SCAN+rVV10 lattice constant is 3.304 Å. The clean slab was relaxed in each semilocal method, also from one random shake, which found nothing lower by over 0.02 eV.", "method": {"r²SCAN+rVV10": "Plane-wave PAW in the DFT code, with a cutoff of 450 eV (the middle of a smooth one), 2 × 2 k-points centred on Γ, Gaussian smearing of 0.01 eV extrapolated to zero, and a dipole correction. Spin is collinear, with a free moment. Each site and saddle is converged to 0.03 eV/Å on DFT's own forces, and each saddle's DFT curvature along its path is negative or nearly zero, unless a doubt says otherwise. Forces had an SCF tolerance of 1e-6 eV an atom, which is looser than the default. Each energy had the default, and the program's search for lower electronic states.", "rev-vdW-DF2": "Converged in the same way at its own lattice constant (-0.0%), with a cutoff of 420 eV. Its points began at r²SCAN+rVV10's, and it had no search of its own for other sites or paths.", "PBEsol": "Converged in the same way at its own lattice constant (-1.1%), with a cutoff of 420 eV. Its points began at r²SCAN+rVV10's, and it had no search of its own for other sites or paths.", "HSE06+D3(BJ)": "Single points on r²SCAN+rVV10's structures, at 420 eV, with the search for lower electronic states. D3 has its published weights, under which its coefficients can jump along a path, so the barriers are HSE06's without it. Only each route's highest saddle was repeated.", "search": "The learned potential PET-MAD-S v1.6.0 and then PET-OMat-S v1.0.0, corrected to this case's 22 r²SCAN+rVV10 points, proposed the structures. From 7 unlike places it found 2 sites and traced 2 paths between sites. Exchange with the surface's atoms isn't covered. Every energy here is DFT's, but which sites a saddle joins, and the stability of each point in other directions, rest on that corrected potential.", "left_out": "The energies have no zero-point or thermal part, and no spin–orbit coupling. The cell is neutral, and the surface has no defects but those named."}, "known_errors": ["Against 87 measured barriers on flat faces, mostly of metals, r²SCAN+rVV10's median error is 26% (0.08 eV), more often too high than too low, which misses our mark of 20%. Between cases that share an adatom or a substrate and differ by over 0.1 eV, it has the right order in 169 of 186 pairs, with a mean error of 47% of the mean difference. The measurements have errors too, and those of different laboratories sometimes differ severalfold. Only 9 of them aren't on metals (Ge(001), Si(001), TiO2(110), graphene), and there the median error is 31% (0.09 eV), or 26% in PBEsol.", "Against 26 measured adsorption energies of metal atoms, nearly all on metals, r²SCAN+rVV10's median error is 26% (0.53 eV; always guessing the measured median gives 15%), and it binds too strongly in 21. That misses our mark of 10%.", "A harder search from other starts, begun on another potential, was made for 10 random cases of this sort. It changed 1 of 8 barriers by over 0.03 eV (+0.03 eV), and 1 more had a value in only one of the searches. Rearranged structures are only met by chance, and it met one over 0.1 eV below the usual search's lowest in none of those cases. In one its lowest site was 0.4 eV (15%) higher.", "In 5 random cases on sheets, a wider cell changed barriers by a mean of 0.01 eV (2% of their mean size) and at most 0.02 eV, and adsorption energies by a mean of 0.03 eV (1% of their mean size) and at most 0.08 eV. In 1 case the larger cell gave no barrier."], "meanings": "An adsorption energy is from the clean slab and the free atom, and is negative where the atom binds. A barrier for hopping is the highest saddle on the lowest route that was found from the adatom's lowest site to a copy of it, less that site's energy. A structure counts as rearranged, and not as a site, if an atom of the slab has left its place, or if the adatom lies over 2 Å below where it would touch the slab from above (by covalent radii).", "energies_eV": {"barrier for hopping, in the easiest direction": {"r²SCAN+rVV10": 0.019, "rev-vdW-DF2": 0.035, "PBEsol": 0.066}, "adsorption energy": {"r²SCAN+rVV10": -0.286, "rev-vdW-DF2": -0.359, "PBEsol": -0.331, "HSE06+D3(BJ)": -0.517}}, "not_found": ["HSE06 has no barrier for hopping in the easiest direction, as it puts the saddle's structure 0.004 eV below the site's."], "agreement_between_methods": ["The barrier for hopping spans 0.047 eV among these 3 methods, or 118% of their mean size.", "The adsorption energy spans 0.231 eV among these 4 methods, or 62% of their mean size.", "They agree on the sign of each energy that more than one of them gives."], "rates_per_second": {"about": "At 25, 100, 250 and 400 °C, for crossing one copy of that saddle from the site that its barrier counts from, by transition-state theory with no tunnelling or recrossing. Every method takes r²SCAN+rVV10's prefactors, which treat the adatom alone, on a held slab, as a quantum harmonic oscillator. The prefactors haven't been checked against measurements, and an error of 0.1 eV in a barrier changes a rate 49-fold at 25 °C and 5.6-fold at 400 °C.", "hopping, in the easiest direction": {"prefactor": "5.7e11, 5.7e11, 5.7e11, 5.7e11 (from vibrations of 0.5, 0.5 and 1.0 THz at the site, and 0.5 and 1.0 THz across the saddle)", "note": "The barrier is under 3 kT from 25 °C in r²SCAN+rVV10, rev-vdW-DF2 and PBEsol. The motion is then no longer by separate hops, and the rate is only a scale.", "r²SCAN+rVV10": "2.7e11, 3.2e11, 3.8e11, 4.1e11", "rev-vdW-DF2": "1.5e11, 1.9e11, 2.6e11, 3.1e11", "PBEsol": "4.4e10, 7.4e10, 1.3e11, 1.8e11", "fastest_over_slowest": "6.2, 4.3, 2.8, 2.2"}}, "routes_in_r²SCAN+rVV10": {"barrier for hopping, in the easiest direction": "Routes of this height span the whole plane. On the corrected potential one of them has 1 move, of 3.3 Å, and advances by (3.3, 0.0) Å."}, "sites_and_saddles_in_r²SCAN+rVV10": {"lowest site": {"place": "a hexagon's centre", "nearest_neighbours_A": "2 Se at 3.50, 1 Se at 3.51", "height_over_the_clean_slab's_outermost_atom_A": 2.94, "most_displaced_atom_of_the_slab": "Mo, by 0.01 Å", "adatom's_Bader_charge_e": 0.09, "adatom's_Hirshfeld_moment_muB": 2.56, "cell's_moment_muB": 3.0, "highest_filled_and_lowest_empty_level_at_the_sampled_k_points_from_the_vacuum_eV": {"r²SCAN+rVV10": [-5.29, -3.9], "HSE06+D3(BJ)": [-5.47, -3.7]}, "atoms_around_the_adatom_A": "Sb 0.00 0.00 0.00; Se -1.66 -0.94 -2.94; Se 1.66 -0.94 -2.94; Se 0.00 1.93 -2.94; Se 0.00 -3.80 -2.94; Se 3.31 1.92 -2.94; Se -3.31 1.92 -2.94"}, "saddle of the hop": {"energy_over_the_lowest_site_eV": 0.019, "place": "0.3 Å from the site above Mo", "nearest_neighbours_A": "2 Se at 3.59, 1 Se at 3.82", "height_over_the_clean_slab's_outermost_atom_A": 3.12, "most_displaced_atom_of_the_slab": "Se, by 0.00 Å", "adatom's_Bader_charge_e": 0.06, "adatom's_Hirshfeld_moment_muB": 2.66, "cell's_moment_muB": 3.0, "highest_filled_and_lowest_empty_level_at_the_sampled_k_points_from_the_vacuum_eV": {"r²SCAN+rVV10": [-5.42, -3.86], "HSE06+D3(BJ)": [-5.63, -3.66]}, "adatom's_rough_share_of_the_motion_along_the_path": 0.98, "atoms_around_the_adatom_A": "Sb 0.00 0.00 0.00; Se 1.38 1.10 -3.12; Se -0.27 -1.76 -3.12; Se -1.92 1.10 -3.11; Se 3.03 -1.76 -3.11; Mo -0.27 0.15 -4.77"}}, "clean_surface": {"band_edges_on_a_Γ_centred_3x3_mesh_from_the_vacuum_eV": {"r²SCAN+rVV10": [-5.58, -4.01], "HSE06+D3(BJ)": [-5.72, -3.81]}, "the_same_at_the_k_points_of_the_adatom's_runs,_which_can_miss_the_edges": {"r²SCAN+rVV10": [-5.69, -3.86], "HSE06+D3(BJ)": [-5.86, -3.64]}}, "free_atom": {"moment_muB": {"r²SCAN+rVV10": 3.0, "rev-vdW-DF2": 3.0, "PBEsol": 3.0, "HSE06+D3(BJ)": 3.0}}, "run_times": ["r²SCAN+rVV10 scan of a sheet's lattice constant in the DFT code (3 atoms): 17 s on 8 vCPUs (AMD EPYC).", "r²SCAN+rVV10 relaxation of a clean slab (48 atoms): 177 s on 16 vCPUs (AMD EPYC).", "search for sites and paths on the learned potential PET-MAD-S v1.6.0 (49 atoms): 33 s on 8 vCPUs (Intel Xeon).", "r²SCAN+rVV10 single points that steer the search in the DFT code, 6 runs (49 atoms): 11 to 33 s each on one H100.", "search for sites and paths on the learned potential PET-OMat-S v1.0.0, corrected to the DFT points so far, 3 runs (49 atoms): 90 to 135 s each on 8 vCPUs (AMD EPYC).", "r²SCAN+rVV10 points that settle a minimum, and its search for lower states, in the DFT code (49 atoms): 53 s on one H100.", "r²SCAN+rVV10 points that settle a saddle, and its search for lower states, in the DFT code (49 atoms): 63 s on one H100.", "r²SCAN+rVV10 single point of a clean slab, with the search for lower states, in the DFT code (48 atoms): 176 s on 16 vCPUs (AMD EPYC).", "r²SCAN+rVV10 states of a free atom in the DFT code (1 atoms): 40 s on 8 vCPUs (AMD EPYC).", "r²SCAN+rVV10 single point of a clean slab, for its band edges, in the DFT code (48 atoms): 9 s on one H200.", "r²SCAN+rVV10 single points for the adatom's vibrations in the DFT code, 2 runs (49 atoms): 22 to 26 s each on one H100.", "rev-vdW-DF2 scan of a sheet's lattice constant in the DFT code (3 atoms): 22 s on 8 vCPUs (AMD EPYC).", "rev-vdW-DF2 relaxation of a clean slab, 2 runs (48 atoms): 13 to 74 s each on 16 vCPUs (AMD EPYC).", "rev-vdW-DF2 single point of a clean slab, with the search for lower states, in the DFT code (48 atoms): 49 s on 16 vCPUs (AMD EPYC).", "rev-vdW-DF2 states of a free atom in the DFT code (1 atoms): 35 s on 8 vCPUs (Intel Xeon).", "rev-vdW-DF2 points that settle a minimum, and its search for lower states, in the DFT code (49 atoms): 46 s on one H100.", "rev-vdW-DF2 points that settle a saddle, and its search for lower states, in the DFT code (49 atoms): 39 s on one H100.", "PBEsol scan of a sheet's lattice constant in the DFT code (3 atoms): 14 s on 8 vCPUs (AMD EPYC).", "PBEsol relaxation of a clean slab, 2 runs (48 atoms): 9 to 67 s each on 16 vCPUs (AMD EPYC).", "PBEsol single point of a clean slab, with the search for lower states, in the DFT code (48 atoms): 39 s on 16 vCPUs (AMD EPYC).", "PBEsol states of a free atom in the DFT code (1 atoms): 12 s on 8 vCPUs (AMD EPYC).", "PBEsol points that settle a minimum, and its search for lower states, in the DFT code (49 atoms): 29 s on one H100.", "PBEsol points that settle a saddle, and its search for lower states, in the DFT code (49 atoms): 52 s on one H100.", "HSE06+D3(BJ) single point of a clean slab, with the search for lower states, in the DFT code (48 atoms): 41 s on one H200.", "HSE06+D3(BJ) states of a free atom in the DFT code (1 atoms): 36 s on 8 vCPUs (Intel Xeon).", "HSE06+D3(BJ) single point of a clean slab, for its band edges, in the DFT code (48 atoms): 15 s on one H200.", "HSE06+D3(BJ) single points, with the search for lower states, in the DFT code (49 atoms): 82 s on one H100."]}